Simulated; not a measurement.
{"formula": "La3MoO7", "space_group": "Pmn2_1", "property": "orbital make-up of the electronic states", "method": {"name": "r²SCAN+U (U = 2.7 eV on Mo), with Löwdin's projections of the states", "program": "our DFT code", "known_error": "In our tests on eleven compounds of Cr to Ni, VASP's U, which acts on other orbitals than our DFT code's, gave the d states 1 to 9 points more of the valence edge, in one made the lowest empty state another band's, and moved the d states' centre up by up to 0.4 eV and the anion's p down by up to 0.6 in the five where those were compared, while another choice of orbitals often changes a share by 10 to 60% of itself."}, "notes": ["Our DFT code projects the states on free atoms' orbitals, made orthogonal by Löwdin's method, and our own script averages over energy, so counts and shares are approximate.", "A shell's centre is the mean energy of the middle 80% of its filled states, over all its element's atoms, and its marks are the means around their 10% and 90% points. Its count includes its share of the bonds, so a formally empty shell has one too.", "What a shell has below the lowest energy that is counted, as in the 2s bands of N, O and F, is left out, so its count can be short.", "Energies are from the valence-band top, and states are counted down to −12 eV. A shell may have gaps between its marks, so its centre is a mean and needn't be a level. Weight in a distant band can pull a mark far out, and the centre too.", "The U lowers the filled states of the shell that it acts on and raises the empty ones, so these figures depend on its size.", "The shares of the highest filled and the lowest empty state are means over any states that are degenerate with them. Those within 0.3 eV can differ, since a flatter band nearby can outweigh that state.", "The rest of the states lies in shells that aren't named, such as most elements' outer s, or in no orbital, as between the atoms. Most metals' empty p shells aren't projected on, so their neighbours' counts and shares take in part of that weight.", "The d shell of La is wide enough to take in part of the neighbours' states, so its weight in the filled states can be too high.", "The f shell of La is empty in the free atom, so its count is mixed in from other states, and its weight in the filled states depends much on the projection.", "The remaining notes are on the crystal's structure and ground state.", "The gap in r²SCAN+U may be too narrow, but a U on Mo or W can also open a gap in a crystal that is really a metal.", "r²SCAN+U can choose the wrong magnetic order, or give one to a crystal that really has none.", "A U can give moments to a compound with one d electron that really has none, as it does the metal SrVO₃, and VO₂, whose ions really pair.", "With a U, an order of the d orbitals can distort a crystal far more than it really does."], "caution": "The crystal's structure or ground state is in some doubt; see the notes after the results.", "values": {"filled_shells": {"La 5d": {"electrons_per_atom": 1.1, "centre_eV": -3.62, "lower_mark_eV": -5.2, "upper_mark_eV": -2.3}, "La 4f": {"electrons_per_atom": 0.2, "centre_eV": -2.63, "lower_mark_eV": -4.2, "upper_mark_eV": -1.9}, "Mo 4d": {"electrons_per_atom": 3.5, "centre_eV": -4.82, "lower_mark_eV": -6.3, "upper_mark_eV": -0.9}, "O 2p": {"electrons_per_atom": 4.8, "centre_eV": -3.27, "lower_mark_eV": -5.3, "upper_mark_eV": -2.0}}, "shares_within_0.3_eV_of_the_valence_band_top_percent": {"Mo 4d": 46, "O 2p": 45, "La 5d": 4, "La 4f": 1, "the rest": 3}, "shares_within_0.3_eV_of_the_conduction_band_bottom_percent": {"Mo 4d": 63, "O 2p": 25, "La 5d": 6, "La 4f": 2, "the rest": 4}, "shares_of_the_highest_filled_state_percent": {"O 2p": 53, "Mo 4d": 41, "La 5d": 2, "La 4f": 1, "the rest": 2}, "shares_of_the_lowest_empty_state_percent": {"Mo 4d": 65, "O 2p": 20, "La 5d": 9, "La 4f": 1, "the rest": 4}, "other_spins_edge_below_the_valence_band_top_eV": 1.56, "other_spins_edge_above_the_conduction_band_bottom_eV": 0.43, "top_and_bottom_have_opposite_spins": false}, "structure": {"cell": {"a": 11.149, "b": 7.716, "c": 7.625}, "sites": [["La", "2a", 0, 0.2414, 0], ["La", "2a", 0, 0.7419, 0.0624], ["La", "4b", 0.2216, 0.499, 0.73], ["La", "4b", 0.2244, 0.9982, 0.3407], ["Mo", "2a", 0, 0.2534, 0.5319], ["Mo", "2a", 0, 0.7527, 0.5366], ["O", "2a", 0, 0.0043, 0.4631], ["O", "2a", 0, 0.5037, 0.6081], ["O", "4b", 0.12, 0.7139, 0.344], ["O", "4b", 0.1214, 0.2148, 0.7324], ["O", "4b", 0.1259, 0.7906, 0.7065], ["O", "4b", 0.1311, 0.4956, 0.0109], ["O", "4b", 0.1316, 0.9974, 0.0641], ["O", "4b", 0.1336, 0.2922, 0.3842]], "relaxed_in": "r²SCAN+U (U = 2.7 eV on Mo)", "starting_structure": "a calculated one from the Materials Project"}, "ground_state": {"method": "r²SCAN+U", "program": "our DFT code", "energy_above_hull_meV_per_atom": 6, "magnetic_order": "ferromagnetic", "kind_of_order_is_decided_in_this_method": false}, "notes_on_the_results": {"notes": ["The remaining notes are on the crystal's structure and ground state.", "The crystal's relaxation began in space group Pnma with 44 atoms in the primitive cell, and didn't keep that symmetry.", "The crystal lies 6 meV per atom above another structure of this formula, one from the Materials Project in space group P2_12_12_1.", "The magnetic order is undecided, since the lowest states are too close to rank with confidence.", "The gap depends on the order: in r²SCAN+U and on the same k-points, another state, with opposed spins and no net moment, has a gap that is 0.10 eV wider.", "The electrons with a U may settle in several states, and this is the lowest that a search found in this cell."]}, "run_times": {"this_property": ["Our DFT code, r²SCAN+U single point with density of states (44 atoms, 48 k-points, 280-point k-mesh for the density of states, spin-polarised): 15 min on 16 vCPUs (AMD EPYC)."]}}